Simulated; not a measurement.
{"material": "Pt₂Si on AlGaN₂(10-10)", "family": "contacts to nitride semiconductors", "design": {"semiconductor": "AlGaN2", "face": "(10-10)", "contact": "Pt2Si"}, "name": "Pt₂Si on AlGaN₂(10-10)", "semiconductor": "AlGaN2", "semiconductor_face": "(10-10)", "contact": "Pt2Si", "contact_structure": "ThH₂ type", "contact_space_group": "I4/mmm", "spin": "none, so any magnetic order is left out", "terminating_element": null, "segregated_element": null, "method": "Periodic cells of alternating semiconductor and contact, each with two interfaces and its own orientation of the contact, which takes the strain. The learned potential PET-MAD chose each cell's endings and arrangement. Our DFT code then relaxed all but the semiconductor's middle in r²SCAN (PAW, 480 eV). A barrier joins r²SCAN's Fermi level to the bulk's HSE06 band edges through the electrostatic potential in that middle, with spin–orbit coupling in the valence edge. It is the named face's, and the interface energy is the mean of that face's and the opposite one's. The interface energy is against the bulk semiconductor and the strained contact, whose strain energy is the learned potential's, at the chemical potentials given, which are in the middle of any range that is left free, and against the pure element for any added atoms. That with no reservoir has each cell at the potentials that favour it least, of those that the two crystals allow with the difference between the two mixed elements held as given. A relaxation has settled once its forces are under 0.12 eV/Å and the next step promises under 0.03 eV, or once they are under 0.35 eV/Å and two steps have gained under 0.03 eV.", "check_against_measurements": {"summary": "This method failed its comparison with measurements on such contacts. Against published electron barriers of 13 contacts on GaN and AlN, it was 1.16 eV off (root mean square), though studies of n-type and p-type layers differ by more than that among themselves. Within one study, the difference between two contacts was 1.00 eV off, which is worse than the 0.42 eV of predicting none. AlGaN₂, BN, most compounds and interface energies are unchecked. That comparison came before the search was made to favour stoichiometric faces, and a rerun of most of its cases was still worse than predicting none. The calculated gaps of GaN and AlN are 3.15 and 5.61 eV, against a measured 3.43 (Liu et al., MRS Proceedings) and 6.02 (Physical Review B 82, 075208, 2010). So these values are this method's, and aren't known to be a real contact's.", "properties": {}}, "notes": ["with one cell, the barrier is that of the arrangement found, and another search could give a different one", "this face is nonpolar, but the ordered crystal's two sides differ, so the barrier is one side's, and is rough, as the potential's slope in the semiconductor's middle is followed in a straight line to the face", "every interface is clean and at 0 K; the search lets the outer 3 to 4 Å of each crystal mix, which for a reactive metal can take up most or all of the contact, as that may be only 11 Å thick", "the search is short and can miss the lowest arrangement, and the barriers have no image lowering or band bending", "the k-mesh is shifted to leave out the zone's centre, so states at a band's very edge aren't sampled; a negative barrier means that the Fermi level lies in the band, and its size is rough", "VASP supplied the band edges' small steps from the k-mesh to the true extrema, and the spin–orbit shift", "the two mixed elements' chemical potentials differ as the energies of formation of AlN and GaN do, or as nearly as the contact allows", "in choosing the cells, any more or less N than a stoichiometric face has was priced at whichever end of the semiconductor's range of chemical potentials favours it least", "AlGaN₂ is an ordered crystal, which stands for the alloy with equal parts"], "caution": "Some of these results are doubtful; see the notes after them.", "electron_barrier_eV": 1.12, "hole_barrier_eV": 3.06, "hse06_band_gap_eV": 4.18, "interface_energy_J_per_m2": 1.48, "interface_energy_with_no_reservoir_J_per_m2": 1.99, "values_are": "means over the cells", "cells_without_a_result": 0, "barrier_standard_error_eV": 0.27, "barrier_standard_error_is": "from the 0.27 eV by which such a contact's cells usually scatter", "chemical_potentials_against_the_elements_eV": {"Al": -2.6, "Ga": -0.65, "N": -0.65, "Pt": -0.58, "Si": -1.16}, "cells": [{"contact_face": "(110)", "contact_strains_percent": [1.8, -5.3], "area_angstrom2": 64.1, "formula": "Al36Ga35N72Pt32Si19", "electron_barrier_eV": 1.12, "hole_barrier_eV": 3.06, "interface_energy_J_per_m2": 1.48, "rough_electron_barrier_at_the_opposite_face_eV": 1.25, "k_mesh": [4, 4, 1], "largest_force_eV_per_angstrom": 0.095, "relaxation_settled": true, "thickest_mixed_layer_angstrom": 0.5, "contact_atoms": 51, "contact_atoms_over_3.6_angstrom_from_the_semiconductors": 29, "structure_from_the_learned_potential": {"lattice_angstrom": [[3.145, 5.098, 0.0], [-9.436, 5.098, 0.0], [-2.977, 4.723, 37.017]], "species": ["Si", "Si", "Si", "Si", "Pt", "Pt", "Pt", "Pt", "Pt", "Pt", "Pt", "Pt", "Si", "Si", "Si", "Al", "Al", "N", "N", "N", "Al", "N", "Al", "N", "N", "Ga", "Ga", "N", "N", "Ga", "Ga", "Al", "Al", "N", "N", "Al", "N", "N", "Al", "N", "N", "N", "N", "Ga", "Ga", "Ga", "Ga", "Al", "N", "Al", "N", "Al", "N", "Al", "N", "Ga", "N", "Ga", "N", "Ga", "N", "Ga", "N", "Al", "N", "Al", "N", "Al", "N", "Al", "N", "Ga", "N", "Ga", "N", "Ga", "N", "Ga", "N", "Al", "N", "Al", "N", "Al", "N", "Al", "N", "Ga", "N", "Ga", "N", "Ga", "N", "Ga", "N", "Al", "N", "Al", "N", "Al", "N", "Al", "N", "Ga", "N", "Ga", "N", "Ga", "N", "Ga", "N", "Al", "N", "Al", "N", "Al", "N", "Al", "N", "Ga", "N", "Ga", "N", "Ga", "N", "Ga", "N", "Al", "Al", "Al", "Al", "N", "N", "N", "N", "N", "N", "Ga", "N", "N", "Ga", "Ga", "Ga", "Al", "Al", "Al", "Al", "N", "N", "N", "N", "N", "Si", "N", "N", "N", "Ga", "Ga", "Ga", "Si", "Si", "Si", "Pt", "Pt", "Pt", "Pt", "Pt", "Pt", "Pt", "Pt", "Si", "Si", "Si", "Si", "Pt", "Pt", "Pt", "Pt", "Pt", "Pt", "Pt", "Pt", "Si", "Si", "Si", "Si", "Pt", "Pt", "Pt", "Pt", "Pt", "Pt", "Pt", "Pt"], "cartesian_positions_angstrom": [[-8.108, 5.399, -15.704], [-4.211, 6.27, -15.537], [-3.488, 2.513, -15.63], [0.729, 5.052, -14.764], [1.295, 2.656, -14.538], [-4.694, 8.366, -14.499], [-1.329, 3.886, -14.679], [-2.102, 6.584, -14.27], [-3.916, 4.421, -13.97], [-6.302, 5.769, -13.851], [-0.224, 0.253, -13.702], [-2.655, 1.716, -13.229], [-5.957, 3.379, -13.135], [-6.401, 8.017, -12.996], [-0.406, 2.57, -12.985], [-3.157, 4.974, -11.462], [0.005, 5.183, -11.37], [-3.122, 3.094, -11.365], [-3.102, 8.416, -11.398], [-0.042, 3.23, -11.401], [-6.286, 5.249, -11.348], [-6.309, 8.284, -11.281], [-6.315, 10.206, -11.25], [-1.621, 5.64, -10.502], [-4.671, 5.701, -10.489], [-1.558, 7.6, -10.488], [-4.641, 7.64, -10.472], [-7.876, 5.705, -10.423], [1.566, 5.65, -10.352], [1.513, 2.552, -10.4], [-1.614, 2.523, -10.374], [-1.585, 5.102, -8.633], [-4.7, 5.095, -8.644], [-4.721, 3.198, -8.674], [-4.708, 8.309, -8.669], [-7.856, 5.102, -8.592], [-1.564, 3.211, -8.603], [1.558, 3.2, -8.612], [1.561, 5.09, -8.551], [-6.273, 5.675, -7.737], [-3.148, 5.679, -7.732], [-0.022, 5.683, -7.714], [0.005, 0.57, -7.701], [-3.138, 7.643, -7.724], [-6.276, 7.636, -7.724], [-3.16, 2.549, -7.712], [-0.007, 2.534, -7.682], [-3.145, 5.11, -5.897], [-3.149, 3.215, -5.911], [-0.006, 5.11, -5.886], [0.001, 3.217, -5.897], [-6.285, 5.108, -5.896], [-3.146, 8.31, -5.92], [0.003, 0.001, -5.878], [-6.289, 8.303, -5.919], [-4.718, 2.55, -4.994], [-1.573, 5.681, -4.994], [-1.573, 2.55, -4.994], [1.573, 5.681, -4.994], [-4.718, 7.647, -4.994], [-4.718, 5.681, -4.994], [1.573, 2.55, -4.994], [-7.864, 5.681, -4.994], [-1.573, 5.109, -3.178], [-1.573, 3.217, -3.178], [1.573, 5.109, -3.178], [1.573, 3.217, -3.178], [-4.718, 5.109, -3.178], [-4.718, 3.217, -3.178], [-7.864, 5.109, -3.178], [-4.718, 8.314, -3.178], [-3.145, 2.55, -2.27], [0.0, 5.681, -2.27], [0.0, 2.55, -2.27], [0.0, 0.584, -2.27], [-3.145, 7.647, -2.27], [-3.145, 5.681, -2.27], [-6.291, 7.647, -2.27], [-6.291, 5.681, -2.27], [0.0, 5.109, -0.454], [0.0, 3.217, -0.454], [0.0, 0.012, -0.454], [-6.291, 8.314, -0.454], [-3.145, 5.109, -0.454], [-3.145, 3.217, -0.454], [-6.291, 5.109, -0.454], [-3.145, 8.314, -0.454], [-1.573, 2.55, 0.454], [1.573, 5.681, 0.454], [1.573, 2.55, 0.454], [-7.864, 5.681, 0.454], [-4.718, 2.55, 0.454], [-1.573, 5.681, 0.454], [-4.718, 7.647, 0.454], [-4.718, 5.681, 0.454], [1.573, 5.109, 2.27], [1.573, 3.217, 2.27], [-7.864, 5.109, 2.27], [-4.718, 8.314, 2.27], [-1.573, 5.109, 2.27], [-1.573, 3.217, 2.27], [-4.718, 5.109, 2.27], [-4.718, 3.217, 2.27], [0.0, 2.55, 3.178], [0.0, 0.584, 3.178], [-6.291, 7.647, 3.178], [-6.291, 5.681, 3.178], [-3.145, 2.55, 3.178], [0.0, 5.681, 3.178], [-3.145, 7.647, 3.178], [-3.145, 5.681, 3.178], [0.0, 0.012, 4.994], [-6.291, 8.314, 4.994], [-6.291, 5.109, 4.994], [-3.145, 8.314, 4.994], [0.0, 5.109, 4.994], [0.0, 3.217, 4.994], [-3.145, 5.109, 4.994], [-3.145, 3.217, 4.994], [1.574, 2.552, 5.899], [-7.862, 5.684, 5.91], [-4.724, 7.653, 5.902], [-4.718, 5.688, 5.913], [-1.567, 2.546, 5.88], [1.574, 5.681, 5.902], [-4.72, 2.558, 5.889], [-1.576, 5.691, 5.893], [-1.576, 5.1, 7.673], [1.578, 5.105, 7.695], [-7.857, 5.103, 7.706], [-4.717, 5.125, 7.714], [-1.555, 3.208, 7.716], [-4.716, 3.23, 7.734], [-4.741, 8.307, 7.753], [1.564, 3.215, 7.749], [-0.018, 5.671, 8.574], [0.013, 0.566, 8.616], [-3.134, 2.537, 8.565], [-3.126, 5.698, 8.612], [-6.294, 5.692, 8.638], [-3.15, 7.66, 8.611], [0.006, 2.527, 8.629], [-6.32, 7.651, 8.677], [0.012, 5.12, 10.363], [3.098, 5.08, 10.415], [-3.053, 5.165, 10.396], [-6.305, 5.129, 10.421], [-2.994, 3.261, 10.421], [-3.15, 8.343, 10.442], [-6.405, 8.283, 10.549], [-0.099, 3.217, 10.547], [1.547, 5.899, 11.032], [-1.582, 2.518, 11.175], [-4.664, 5.713, 11.244], [-1.488, 5.784, 11.297], [-7.905, 5.596, 11.347], [-4.677, 2.762, 11.339], [-4.738, 7.755, 11.43], [1.49, 2.594, 11.7], [-1.074, 5.949, 13.002], [-4.533, 5.533, 12.976], [-8.118, 5.108, 13.04], [-1.953, 1.693, 13.333], [-4.402, 3.229, 13.743], [2.457, 4.31, 14.068], [-4.684, 7.881, 13.93], [0.763, 2.053, 14.137], [-6.281, 5.302, 14.46], [-0.195, 4.693, 14.732], [-2.808, 5.918, 14.51], [-2.215, 3.517, 14.772], [-6.651, 7.424, 15.536], [2.114, 6.128, 15.681], [-2.788, 8.277, 15.7], [0.949, 1.619, 17.037], [-4.701, 7.71, 16.939], [-3.856, 3.995, 16.586], [0.282, 5.676, 17.273], [-1.332, 3.101, 16.971], [2.523, 4.165, 17.107], [-6.204, 5.237, 17.189], [-2.263, 6.447, 17.149], [-0.292, 7.665, 18.54], [0.553, 3.611, 18.52], [-4.96, 9.736, 18.5], [-4.143, 5.658, 18.484], [-1.374, 2.99, 19.799], [2.502, 4.047, 19.952], [-6.214, 5.196, 20.042], [-2.162, 6.817, 19.83], [-3.73, 4.203, 20.434], [0.284, 5.602, 20.089], [0.92, 1.53, 19.886], [-4.667, 7.681, 19.743]]}, "structure_relaxed_in_r2scan": {"lattice_angstrom": [[3.145, 5.098, 0.0], [-9.436, 5.098, 0.0], [-3.171, 4.453, 37.096]], "species": ["Si", "Si", "Si", "Si", "Pt", "Pt", "Pt", "Pt", "Pt", "Pt", "Pt", "Pt", "Si", "Si", "Si", "Al", "Al", "N", "N", "N", "Al", "N", "Al", "N", "N", "Ga", "Ga", "N", "N", "Ga", "Ga", "Al", "Al", "N", "N", "Al", "N", "N", "Al", "N", "N", "N", "N", "Ga", "Ga", "Ga", "Ga", "Al", "N", "Al", "N", "Al", "N", "Al", "N", "Ga", "N", "Ga", "N", "Ga", "N", "Ga", "N", "Al", "N", "Al", "N", "Al", "N", "Al", "N", "Ga", "N", "Ga", "N", "Ga", "N", "Ga", "N", "Al", "N", "Al", "N", "Al", "N", "Al", "N", "Ga", "N", "Ga", "N", "Ga", "N", "Ga", "N", "Al", "N", "Al", "N", "Al", "N", "Al", "N", "Ga", "N", "Ga", "N", "Ga", "N", "Ga", "N", "Al", "N", "Al", "N", "Al", "N", "Al", "N", "Ga", "N", "Ga", "N", "Ga", "N", "Ga", "N", "Al", "Al", "Al", "Al", "N", "N", "N", "N", "N", "N", "Ga", "N", "N", "Ga", "Ga", "Ga", "Al", "Al", "Al", "Al", "N", "N", "N", "N", "N", "Si", "N", "N", "N", "Ga", "Ga", "Ga", "Si", "Si", "Si", "Pt", "Pt", "Pt", "Pt", "Pt", "Pt", "Pt", "Pt", "Si", "Si", "Si", "Si", "Pt", "Pt", "Pt", "Pt", "Pt", "Pt", "Pt", "Pt", "Si", "Si", "Si", "Si", "Pt", "Pt", "Pt", "Pt", "Pt", "Pt", "Pt", "Pt"], "cartesian_positions_angstrom": [[-8.061, 5.48, -15.707], [-4.113, 6.455, -15.655], [-3.26, 2.753, -15.696], [0.733, 5.092, -14.943], [1.242, 2.697, -14.52], [-4.66, 8.47, -14.423], [-1.326, 3.982, -14.513], [-2.028, 6.852, -14.394], [-3.899, 4.563, -14.002], [-6.273, 5.852, -13.866], [-0.235, 0.274, -13.715], [-2.659, 1.649, -13.254], [-5.91, 3.476, -13.112], [-6.442, 8.08, -13.004], [-0.417, 2.566, -12.949], [-3.173, 4.927, -11.512], [-0.002, 5.169, -11.375], [-3.124, 3.072, -11.3], [-3.085, 8.458, -11.382], [-0.054, 3.211, -11.349], [-6.284, 5.295, -11.346], [-6.324, 8.3, -11.268], [-6.33, 10.22, -11.264], [-1.64, 5.63, -10.511], [-4.66, 5.723, -10.486], [-1.563, 7.588, -10.485], [-4.636, 7.66, -10.497], [-7.883, 5.714, -10.416], [1.558, 5.642, -10.333], [1.51, 2.556, -10.391], [-1.625, 2.509, -10.349], [-1.594, 5.098, -8.654], [-4.701, 5.099, -8.666], [-4.729, 3.199, -8.655], [-4.708, 8.31, -8.667], [-7.86, 5.102, -8.607], [-1.564, 3.21, -8.568], [1.557, 3.196, -8.589], [1.556, 5.085, -8.556], [-6.274, 5.675, -7.735], [-3.152, 5.679, -7.728], [-0.029, 5.682, -7.711], [0.004, 0.569, -7.692], [-3.143, 7.643, -7.73], [-6.272, 7.635, -7.733], [-3.167, 2.548, -7.714], [-0.008, 2.531, -7.676], [-3.146, 5.108, -5.908], [-3.149, 3.213, -5.899], [-0.01, 5.11, -5.896], [0.002, 3.217, -5.881], [-6.285, 5.106, -5.908], [-3.148, 8.308, -5.91], [0.003, -0.002, -5.886], [-6.287, 8.3, -5.912], [-4.718, 2.55, -4.994], [-1.573, 5.681, -4.994], [-1.573, 2.55, -4.994], [1.573, 5.681, -4.994], [-4.718, 7.647, -4.994], [-4.718, 5.681, -4.994], [1.573, 2.55, -4.994], [-7.864, 5.681, -4.994], [-1.573, 5.109, -3.178], [-1.573, 3.217, -3.178], [1.573, 5.109, -3.178], [1.573, 3.217, -3.178], [-4.718, 5.109, -3.178], [-4.718, 3.217, -3.178], [-7.864, 5.109, -3.178], [-4.718, 8.314, -3.178], [-3.145, 2.55, -2.27], [0.0, 5.681, -2.27], [0.0, 2.55, -2.27], [0.0, 0.584, -2.27], [-3.145, 7.647, -2.27], [-3.145, 5.681, -2.27], [-6.291, 7.647, -2.27], [-6.291, 5.681, -2.27], [0.0, 5.109, -0.454], [0.0, 3.217, -0.454], [0.0, 0.012, -0.454], [-6.291, 8.314, -0.454], [-3.145, 5.109, -0.454], [-3.145, 3.217, -0.454], [-6.291, 5.109, -0.454], [-3.145, 8.314, -0.454], [-1.573, 2.55, 0.454], [1.573, 5.681, 0.454], [1.573, 2.55, 0.454], [-7.864, 5.681, 0.454], [-4.718, 2.55, 0.454], [-1.573, 5.681, 0.454], [-4.718, 7.647, 0.454], [-4.718, 5.681, 0.454], [1.573, 5.109, 2.27], [1.573, 3.217, 2.27], [-7.864, 5.109, 2.27], [-4.718, 8.314, 2.27], [-1.573, 5.109, 2.27], [-1.573, 3.217, 2.27], [-4.718, 5.109, 2.27], [-4.718, 3.217, 2.27], [0.0, 2.55, 3.178], [0.0, 0.584, 3.178], [-6.291, 7.647, 3.178], [-6.291, 5.681, 3.178], [-3.145, 2.55, 3.178], [0.0, 5.681, 3.178], [-3.145, 7.647, 3.178], [-3.145, 5.681, 3.178], [0.0, 0.012, 4.994], [-6.291, 8.314, 4.994], [-6.291, 5.109, 4.994], [-3.145, 8.314, 4.994], [0.0, 5.109, 4.994], [0.0, 3.217, 4.994], [-3.145, 5.109, 4.994], [-3.145, 3.217, 4.994], [1.573, 2.556, 5.914], [-7.857, 5.69, 5.891], [-4.722, 7.654, 5.913], [-4.717, 5.691, 5.901], [-1.566, 2.548, 5.894], [1.575, 5.686, 5.884], [-4.718, 2.561, 5.904], [-1.576, 5.696, 5.877], [-1.57, 5.114, 7.671], [1.583, 5.124, 7.693], [-7.845, 5.118, 7.699], [-4.705, 5.141, 7.719], [-1.547, 3.218, 7.709], [-4.703, 3.245, 7.73], [-4.728, 8.32, 7.744], [1.571, 3.229, 7.744], [-0.016, 5.697, 8.541], [0.031, 0.592, 8.567], [-3.12, 2.559, 8.597], [-3.115, 5.725, 8.594], [-6.282, 5.712, 8.617], [-3.137, 7.683, 8.63], [0.012, 2.549, 8.661], [-6.311, 7.669, 8.688], [0.036, 5.161, 10.356], [3.104, 5.112, 10.379], [-3.024, 5.21, 10.398], [-6.296, 5.164, 10.42], [-2.971, 3.312, 10.413], [-3.136, 8.379, 10.445], [-6.39, 8.306, 10.54], [-0.079, 3.254, 10.54], [1.576, 5.958, 10.924], [-1.568, 2.546, 11.225], [-4.644, 5.755, 11.22], [-1.459, 5.874, 11.25], [-7.907, 5.629, 11.294], [-4.648, 2.846, 11.357], [-4.726, 7.778, 11.435], [1.487, 2.65, 11.725], [-1.044, 6.043, 12.956], [-4.51, 5.57, 12.97], [-8.145, 5.106, 12.972], [-1.939, 1.885, 13.439], [-4.361, 3.315, 13.778], [2.476, 4.344, 14.052], [-4.723, 7.864, 13.958], [0.809, 2.003, 14.112], [-6.321, 5.271, 14.368], [-0.179, 4.734, 14.585], [-2.751, 5.984, 14.473], [-2.215, 3.639, 15.014], [-6.711, 7.344, 15.582], [1.877, 5.966, 15.749], [-2.793, 8.301, 15.7], [0.812, 1.523, 17.018], [-4.738, 7.745, 16.937], [-3.92, 3.998, 16.775], [0.046, 5.381, 17.304], [-1.534, 2.816, 17.124], [2.403, 4.054, 17.121], [-6.266, 5.28, 17.135], [-2.35, 6.478, 17.166], [-0.389, 7.436, 18.563], [0.437, 3.43, 18.581], [-5.036, 9.708, 18.464], [-4.237, 5.686, 18.572], [-1.489, 2.784, 19.932], [2.418, 3.953, 19.968], [-6.229, 5.239, 20.006], [-2.275, 6.616, 19.893], [-3.856, 4.019, 20.408], [0.144, 5.393, 20.14], [0.86, 1.419, 19.896], [-4.64, 7.772, 19.784]]}}], "notes_on_the_results": {"notes": ["the search could add or remove atoms at the chemical potentials given, as if from a reservoir, and the interface energy includes what that gained; had the two crystals been their only source, with pure elements left over or the alloy's proportions shifted, the same cells would give 1.99 J/m², or less if those elements reacted in turn", "the learned potential has this contact's own cell up to 4% from r²SCAN's, so its choice of cells, and the strain energy that the interface energy rests on, are less sure"]}, "run_times": ["structure search with the learned potential PET-MAD (194 atoms): 1,112 s on 16 vCPUs (AMD EPYC).", "r²SCAN relaxation in our DFT code (194 atoms): 449 s on 16 vCPUs (Intel Xeon).", "r²SCAN single point in our DFT code (194 atoms): 2,103 s on 16 vCPUs (Intel Xeon)."]}